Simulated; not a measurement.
{"formula": "Zn3SeS2", "space_group": "Cc", "property": "point defect", "of": {"defect": "S on Se's site"}, "method": {"name": "HSE06 supercell at one k-point, with the atoms held where r²SCAN left them after a search in PBEsol, and corrected for its size", "program": "VASP 6.6.1, with our DFT code for the band gap and the permittivities, and pydefect 0.10.1 for the correction", "known_error": "This sort of defect wasn't checked systematically, but donors' levels deeper than 0.1 eV were 0.3 eV from measured ones on average, and anion vacancies' 0.5 eV."}, "notes": ["VASP then ran HSE06 on one of the defect's structures and on the perfect cell, with the atoms held. Those are the states that were stable in r²SCAN or might become so, and the hybrid hasn't tested any other charge. The valence-band top is the perfect cell's highest level, moved by r²SCAN's step from its k-point to the true top, and the gap of 3.0 eV is HSE06's by our DFT code.", "An electron that might trap itself beside it wasn't sought. Only the nearest neighbours are listed, so longer bonds may be left out.", "The remaining notes are on the crystal's structure and ground state.", "The gap in r²SCAN is typically 20 to 30% too narrow, by our tests."], "caution": "Some of these results are doubtful; see the notes after them.", "structure": {"cell": {"a": 6.712, "b": 11.63, "c": 6.71, "beta": 109.46}, "sites": [["Zn", "4a", 0, 0.0828, 0], ["Zn", "4a", 0.0152, 0.2437, 0.5009], ["Zn", "4a", 0.0183, 0.4102, 0.0132], ["Se", "4a", 0.386, 0.0848, 0.1288], ["S", "4a", 0.3857, 0.2524, 0.6301], ["S", "4a", 0.3865, 0.417, 0.1297]], "relaxed_in": "r²SCAN", "starting_structure": "a calculated one from the Alexandria database"}, "values": {"host_band_gap_eV": 2.98, "stable_charges": [0], "transition_levels": []}, "ground_state": {"method": "r²SCAN", "program": "our DFT code", "energy_above_hull_meV_per_atom": 6, "magnetic_order": "none"}, "notes_on_the_results": {"notes": ["Charges from +2 to −2 were calculated, in a supercell of 48 atoms whose images lie 10.3 Å apart. There, at one mean-value k-point, away from Γ, VASP relaxed 17 defect structures with PBEsol, and then, with r²SCAN, the best at each charge that the defect held. A relaxation stops, often at its first step in the second functional, once it is predicted to gain under 4 meV more in the first or 8 meV in the second, and that gain is counted. One that runs out of steps may have up to 50 meV left. The size correction (after Kumagai and Oba) uses a static permittivity of 8.9.", "The defect is neutral at every Fermi level, with no level found in the gap. No positive state was found to be stable in the gap. No negative state was found to be stable in the gap.", "Counting from the valence-band top, the study from r²SCAN's energies, in the same gap, has no level in the gap.", "At a charge of 0, it has 4 Zn at 2.35 Å, where Se had 4 Zn at 2.44 Å.", "HSE06 often makes so wide a gap too narrow, by a few tenths of an eV or, in the widest, by over 2 eV, so levels may lie further from one edge or both than is given, and one just inside the true gap may be missed."]}, "run_times": {"this_property": ["Our DFT code, r²SCAN single point (12 atoms, 36 k-points): 7 s on 4 vCPUs (Intel Xeon 6975P-C).", "Our DFT code, HSE06 single point with band energies (12 atoms, 36 k-points, bands at 1 k-point): 80 s on 16 vCPUs (AMD EPYC).", "Our DFT code, r²SCAN single point with band energies (12 atoms, 100 k-points, bands at 4 k-points): 27 s on 4 vCPUs (AMD EPYC).", "Our DFT code, r²SCAN DFPT Γ-point phonons, permittivity and Born charges with their ground state (12 atoms, 4×4×4 k-mesh, further k-points of its own for the field's response): 79 s on 16 vCPUs (AMD EPYC).", "pydefect, finite-size charge corrections, 14 runs: 2 to 4 s each on 4 vCPUs, summing to 34 s.", "Its runs, timed or not, include those on the perfect crystal, and the semilocal search for the defect's structures."]}}